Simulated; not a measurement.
{"formula": "Rb2UCl5F", "space_group": "Cm", "property": "orbital make-up of the electronic states", "method": {"name": "r²SCAN+U (U = 1 eV on uranium), with Löwdin's projections of the states", "program": "dft", "known_error": "We haven't tested it with a U on an f shell, and without a U another choice of orbitals often changes a share by 10 to 60% of itself, and typically moves a centre by 0.1 eV, or by 0.3 for an early metal's d and 0.7 for a metal's p."}, "notes": ["The DFT code projects the states on free atoms' orbitals, made orthogonal by Löwdin's method, and our own script averages over energy, so counts and shares are approximate.", "A shell's centre is the mean energy of the middle 80% of its filled states, over all its element's atoms, and its marks are the means around their 10% and 90% points. Its count includes its share of the bonds, so a formally empty shell has one too.", "What a shell has below the lowest energy that is counted, as in the 2s bands of N, O and F, is left out, so its count can be short.", "Energies are from the valence-band top, and states are counted down to −12 eV, or −17 for Rb 4p. A shell may have gaps between its marks, so its centre is a mean and needn't be a level. Weight in a distant band can pull a mark far out, and the centre too.", "The U lowers the filled states of the shell that it acts on and raises the empty ones, so these figures depend on its size.", "In reality the 5f states of U are much changed by spin–orbit coupling and by correlation, which are left out, so their figures are only a rough guide.", "The shares of the highest filled and the lowest empty state are means over any states that are degenerate with them. Those within 0.3 eV can differ, since a flatter band nearby can outweigh that state.", "The rest of the states lies in shells that aren't named, such as most elements' outer s, or in no orbital, as between the atoms. Most metals' empty p shells aren't projected on, so their neighbours' counts and shares take in part of that weight.", "The d shell of U is wide enough to take in part of the neighbours' states, so its weight in the filled states can be too high.", "These states are calculated without spin–orbit coupling, which would split Rb 4p.", "The remaining notes are on the crystal's structure and ground state.", "The ground state's moments on uranium are the spins alone, without the orbital moments that spin–orbit coupling brings. The real moments on uranium, and their order, may be quite different, or they may vanish.", "In our tests on UO₂, CeO₂ and CeF₃, the gap in r²SCAN+U was about 1 to 3 eV too narrow (against the measured gaps in Chen and Kaltsoyannis, J. Phys. Chem. C 126, 11426, 2022; Lukens et al., Chemical Science, 2023; and Itoh et al., Journal of Luminescence, 2009).", "With spin–orbit coupling a gap in r²SCAN+U is usually too narrow, so it needn't be nearer the real one than the gap without.", "r²SCAN+U can choose the wrong magnetic order, or give one to a crystal that really has none."], "caution": "The crystal's structure or ground state is in some doubt; see the notes after the results.", "structure": {"cell": {"a": 12.477, "b": 7.518, "c": 7.631, "beta": 127.58}, "sites": [["Rb", "2a", 0, 0, 0], ["Rb", "2a", 0.4946, 0, 0.5264], ["U", "2a", 0.2456, 0, 0.7817], ["Cl", "2a", 0.504, 0, 0.9674], ["Cl", "4b", 0.2096, 0.2453, 0.4994], ["Cl", "4b", 0.2888, 0.2488, 0.0659], ["F", "2a", 0.0446, 0, 0.6657]], "relaxed_in": "r²SCAN+U (U = 1 eV on uranium)", "starting_structure": "a calculated one from the Alexandria database"}, "values": {"filled_shells": {"Rb 4p": {"electrons_per_atom": 6.0, "centre_eV": -10.24, "lower_mark_eV": -10.3, "upper_mark_eV": -10.2}, "U 6d": {"electrons_per_atom": 1.6, "centre_eV": -3.65, "lower_mark_eV": -5.1, "upper_mark_eV": -2.7}, "U 5f": {"electrons_per_atom": 2.8, "centre_eV": -0.88, "lower_mark_eV": -3.2, "upper_mark_eV": 0.0}, "Cl 3p": {"electrons_per_atom": 5.4, "centre_eV": -2.62, "lower_mark_eV": -3.5, "upper_mark_eV": -2.0}, "F 2p": {"electrons_per_atom": 5.4, "centre_eV": -5.01, "lower_mark_eV": -5.3, "upper_mark_eV": -4.3}}, "shares_within_0.3_eV_of_the_valence_band_top_percent": {"U 5f": 88, "Cl 3p": 11, "the rest": 1}, "shares_within_0.3_eV_of_the_conduction_band_bottom_percent": {"U 5f": 88, "Cl 3p": 7, "F 2p": 2, "U 6d": 1, "the rest": 2}, "shares_of_the_highest_filled_state_percent": {"U 5f": 83, "Cl 3p": 16, "F 2p": 1}, "shares_of_the_lowest_empty_state_percent": {"U 5f": 88, "Cl 3p": 7, "F 2p": 2, "U 6d": 1, "the rest": 2}, "other_spins_edge_below_the_valence_band_top_eV": 1.79, "other_spins_edge_above_the_conduction_band_bottom_eV": 0.78, "top_and_bottom_have_opposite_spins": false}, "ground_state": {"method": "r²SCAN+U", "program": "dft", "energy_above_hull_meV_per_atom": 26, "magnetic_order": "ferromagnetic", "kind_of_order_is_decided_in_this_method": false}, "notes_on_the_results": {"notes": ["The highest energy at which Rb 4p holds most of the states is −10.17 eV, and the next band begins 4.85 eV above that.", "The remaining notes are on the crystal's structure and ground state.", "The crystal's relaxation moved far from the starting structure.", "The crystal's relaxation began in space group I4mm with 9 atoms in the primitive cell, and didn't keep that symmetry.", "The magnetic order is undecided, since the lowest states are too close to rank with confidence. The spins lie 7.3 Å or more apart and hardly couple, so they would be paramagnetic at all but the lowest temperatures.", "The electrons with a U may settle in several states, and this is the lowest that a search found in this cell. An order of f orbitals can distort a crystal far more here than it really does."]}, "run_times": {"this_property": ["r²SCAN+U single point with density of states (9 atoms, 5×5×5 k-mesh, 11×11×11 k-mesh for the density of states, spin-polarised): 4.3 min on 16 vCPUs (Intel Xeon)."]}}